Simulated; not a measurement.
{"formula": "CaAgAu", "space_group": "Imm2", "property": "plasma frequency and Fermi velocity", "method": {"name": "r²SCAN", "program": "The DFT code and BoltzTraP2 26.3.1", "known_error": "In our tests on 28 metals, its plasma frequencies missed the measured ones by 13% in the median and were mostly too high, most of all in the magnets Fe and FeSn, at 1.7 and 2.6 times the measured."}, "notes": ["BoltzTraP2 interpolated the bands from 1718 irreducible k-points. The sums over the Fermi surface are at 300 K, without spin–orbit coupling. The plasma frequency is Drude's, unscreened. All electrons are taken to have one mean free path λ, which isn't calculated. Correlations that make electrons heavier are left out."], "caution": "The crystal's structure or ground state is in some doubt; see the notes after the results.", "structure": {"cell": {"a": 4.663, "b": 7.153, "c": 8.127}, "sites": [["Ca", "2a", 0, 0, 0], ["Ca", "2b", 0, 0.5, 0.0857], ["Ag", "4d", 0, 0.2008, 0.3779], ["Au", "4d", 0, 0.2904, 0.7036]], "relaxed_in": "r²SCAN", "starting_structure": "a calculated one from the Open Quantum Materials Database"}, "values": {"plasma_frequency_eV": 5.03, "rms_fermi_velocity_1e5_m_per_s": 8.26, "resistivity_times_mean_free_path_1e-16_ohm_m2": 16.7, "lowest_plasma_frequency_eV": 4.42, "highest_plasma_frequency_eV": 5.66, "resistivity_times_mean_free_path_along_best_axis_1e-16_ohm_m2": 13.1, "resistivity_times_mean_free_path_along_worst_axis_1e-16_ohm_m2": 22.1}, "ground_state": {"method": "r²SCAN", "program": "dft", "energy_above_hull_meV_per_atom": 31, "magnetic_order": "none"}, "notes_on_the_results": {"notes": ["The plasma frequency is 5.66 eV along a, 4.92 along c and 4.42 along b, with a root mean square of 5.03. On their own k-mesh, these sums have 0.32 states per eV and atom at the Fermi level.", "The resistivity times λ is 13.1 × 10⁻¹⁶ Ω m² along a, 17.2 along c and 22.1 along b, with a harmonic mean of 16.7.", "The remaining notes are on the crystal's structure and ground state.", "The crystal lies 31 meV per atom above another structure of this formula, one built by analogy with a form of CaAuCd, in space group Pnma."]}, "run_times": {"this_property": ["r²SCAN single point with band energies (6 atoms, 360 k-points, bands at 106 k-points): 36 s on 4 vCPUs (Intel Xeon).", "r²SCAN single point with band energies, 7 runs (6 atoms, 360 k-points): from 13 s (bands at 859 k-points) to 36 s (bands at 320 k-points) on 16 vCPUs, summing to 2.7 min.", "BoltzTraP2, band interpolation and Boltzmann transport, 4 runs (6 atoms, 4 bands): from 8 s (249 irreducible k-points) to 29 s (1,718 irreducible k-points) on 4 vCPUs (AMD EPYC), summing to 59 s.", "Together these used 49 vCPU-minutes."]}}